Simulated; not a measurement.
{"formula": "NbMn3Pd12", "space_group": "P4/mmm", "property": "relaxed structure and formation energy", "method": {"name": "r²SCAN", "program": "dft", "known_error": "On magnetic metals in our tests, it missed measured formation enthalpies by 0.08 eV per atom and volumes by 2% on average. Its competing phases and elements may have used any of our builds. Put on one zero, their energies agreed within 0.13 meV per atom in nine of ten, but about one magnetic run in fifty ended in another state."}, "notes": ["A learned potential took the relaxation's first steps, and DFT finished it. No distortion of lower symmetry was looked for, except any that an order of spins or orbitals brings, so the crystal may be unstable against one.", "The hull is built from a list of measured and predicted phases of these elements, in the same method. Most of those were relaxed by a learned potential and then loosely by DFT, which in a few left the potential's cell as it was.", "In our tests the cohesive energies of 22 transition metals missed by 0.4 eV per atom on average, and a compound carries its elements' errors in proportion.", "The states at the Fermi level are averaged over about 0.1 eV.", "A label such as Mn1 counts that element's sites, in the structure's order.", "The formation energy is relative to bcc Nb, antiferromagnetic δ-Mn (lower in r²SCAN than its usual form) and fcc Pd (ferromagnetic in r²SCAN, unlike the real metal; the moments lower that metal by about 10 meV per Pd atom).", "Our list of phases has no other structure of this formula, so none was compared.", "r²SCAN can give a metal moments that are too large, or that the real one lacks, and can choose the wrong order."], "caution": "Some of these results are doubtful; see the notes after them.", "structure": {"cell": {"a": 3.913, "c": 15.638}, "sites": [["Nb", "1a", 0, 0, 0], ["Mn", "1b", 0, 0, 0.5], ["Mn", "2g", 0, 0, 0.254], ["Pd", "1c", 0.5, 0.5, 0], ["Pd", "1d", 0.5, 0.5, 0.5], ["Pd", "2h", 0.5, 0.5, 0.2498], ["Pd", "4i", 0, 0.5, 0.1233], ["Pd", "4i", 0, 0.5, 0.3758]], "relaxed_in": "r²SCAN", "before_relaxation": {"source": "a calculated one from the Alexandria database", "space_group": "P4/mmm", "cell": {"a": 3.946, "c": 15.684}, "sites": [["Nb", "1a", 0, 0, 0], ["Mn", "1b", 0, 0, 0.5], ["Mn", "2g", 0, 0, 0.2549], ["Pd", "1c", 0.5, 0.5, 0], ["Pd", "1d", 0.5, 0.5, 0.5], ["Pd", "2h", 0.5, 0.5, 0.2504], ["Pd", "4i", 0, 0.5, 0.1243], ["Pd", "4i", 0, 0.5, 0.3761]]}}, "values": {"formation_energy_eV_per_atom": -0.399, "energy_above_hull_meV_per_atom": 10, "cohesive_energy_eV_per_atom": 4.48, "band_gap_eV": 0.0, "states_at_fermi_level_per_eV_per_atom": 0.55, "unenhanced_sommerfeld_coefficient_mJ_per_K2_per_mol_of_atoms": 1.29, "density_g_per_cm3": 10.64, "volume_Å3_per_atom": 14.97, "magnetic_order": "ferromagnetic", "kind_of_order_is_decided_in_this_method": false, "net_moment_μB_per_formula_unit": 14.2, "dimensions_of_bonding": 3, "is_polar": false, "nearest_neighbours_Å": {"Mn–Pd": 2.73, "Nb–Pd": 2.75, "Pd–Pd": 2.75}, "neighbours": {"Nb": "12 Pd (8 at 2.75 and 4 at 2.77 Å) [cuboctahedron]", "Mn1 and Mn2": "12 Pd at 2.73 to 2.83 Å [cuboctahedron]", "Pd1": "8 Pd at 2.75 Å and 4 Nb at 2.77 Å [cuboctahedron]", "Pd2, Pd3 and Pd5": "8 Pd at 2.76 to 2.78 Å and 4 Mn at 2.73 to 2.77 Å [cuboctahedron]", "Pd4": "2 Nb at 2.75 Å, 8 Pd (2 at 2.75, 4 at 2.77 and 2 at 2.78 Å) and 2 Mn at 2.83 Å [cuboctahedron]"}, "shortest_distances_of_other_pairs_Å": {"Mn–Mn": 3.85, "Nb–Nb": 3.91, "Nb–Mn": 3.97}, "lowest_mixture_of_other_formulas": [{"formula": "MnPd2", "space_group": "Pnma", "share_of_atoms": 0.469, "formation_energy_eV_per_atom": -0.454, "structure_is_from": "the Materials Project"}, {"formula": "NbPd8", "space_group": "I4/mmm", "share_of_atoms": 0.281, "formation_energy_eV_per_atom": -0.299, "structure_is_from": "OQMD"}, {"formula": "NbMnPd6", "space_group": "P4/mmm", "share_of_atoms": 0.25, "formation_energy_eV_per_atom": -0.45, "structure_is_by_analogy": true}], "energy_above_that_mixture_meV_per_atom": 10}, "notes_on_the_results": {"notes": ["The relaxed crystal is itself among the listed phases, one from Alexandria.", "The magnetic order is undecided, since the lowest states are too close to rank with confidence."]}, "run_times": {"relaxation_and_ground_state": ["The learned potential PET-OMat, first guess at the structure, which DFT may not use (16 atoms): 14 s on 4 vCPUs (Intel Xeon).", "r²SCAN single point, 11 runs (spin-polarised): from 26 s (16 atoms, 32 k-points) to 6.8 min (32 atoms, 576 k-points) on 4 vCPUs, summing to 19 min.", "r²SCAN single point, 8 runs (spin-polarised): from 26 s (32 atoms, 100 k-points, light settings) to 2.4 min (64 atoms, 64 k-points, light settings) on 16 vCPUs, summing to 7.9 min.", "r²SCAN single point, 2 runs (32 atoms, 128 k-points, spin-polarised, light settings): 4 s each on one H100 GPU.", "r²SCAN relaxation (16 atoms, 196 k-points, spin-polarised, 5 steps): 4 s on one H100 GPU.", "r²SCAN single point with band energies (16 atoms, 1,152 k-points, bands at 111 k-points, spin-polarised): 2.1 min on 4 vCPUs (AMD EPYC 9R45).", "Together these used 3.6 vCPU-hours and 12 s of an H100."]}}